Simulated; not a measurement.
{"formula": "LiMnO(AsO4)", "space_group": "P-1", "property": "effective masses", "method": {"name": "r²SCAN+U without spin–orbit coupling or phonons, as the bare bands' conductivity masses, averaged over each edge's carriers at 300 K", "program": "The DFT code and BoltzTraP2 26.3.1"}, "notes": ["A carrier's mass is the harmonic mean over directions.", "The distance to the next band is the least at one k-point, among the states within 0.1 eV of the edge.", "The moments are held in their order, which a real crystal may have lost at 300 K. Another order, even of nearly the same energy, can halve or double a heavy mass.", "These masses can depend strongly on the U, and with the same U two codes differed by a quarter in one of our tests. Real carriers in such a crystal may hop as small polarons, which are left out.", "The remaining notes are on the crystal's structure and ground state.", "In our tests on oxides, the gap in r²SCAN with a U missed measured ones by 0.5 eV on average, and was about as often too wide as too narrow.", "r²SCAN+U can choose the wrong magnetic order, or give one to a crystal that really has none."], "caution": "Some of these results are doubtful; see the notes after them.", "values": {"electron_mass_mₑ": 4.0, "electron_masses_by_direction_mₑ": {"at 27° from [1−11]": 2.3, "at 14° from the normal to the ac plane": 3.7, "at 14° from [10−1]": 24}, "electron_density_of_states_mass_mₑ": 4.3, "effective_density_of_conduction_states_at_300_K_per_cm3": 2.3e+20, "distance_to_the_next_conduction_band_of_its_spin_eV": 0.12, "hole_mass_mₑ": 4.3, "hole_masses_by_direction_mₑ": {"at 4° from c": 1.6, "at 13° from the normal to the ac plane": 18, "at 10° from the normal to the bc plane": 35}, "hole_density_of_states_mass_mₑ": 9.6, "effective_density_of_valence_states_at_300_K_per_cm3": 7.5e+20, "distance_to_the_next_valence_band_of_its_spin_eV": 0.0}, "structure": {"cell": {"a": 5.147, "b": 5.362, "c": 6.858, "alpha": 105.13, "beta": 102.8, "gamma": 106.8}, "sites": [["Li", "2i", 0.3355, 0.7257, 0.2915], ["Mn", "1a", 0, 0, 0], ["Mn", "1b", 0, 0, 0.5], ["As", "2i", 0.3095, 0.6741, 0.7584], ["O", "2i", 0.0319, 0.6512, 0.8552], ["O", "2i", 0.0962, 0.9435, 0.2541], ["O", "2i", 0.2946, 0.8593, 0.5908], ["O", "2i", 0.3008, 0.3617, 0.6143], ["O", "2i", 0.3867, 0.2022, 0.0329]], "relaxed_in": "r²SCAN+U (U = 1.7 eV on Mn)", "starting_structure": "a calculated one from the Materials Project"}, "ground_state": {"method": "r²SCAN+U", "program": "dft", "energy_above_hull_meV_per_atom": 30, "magnetic_order": "antiferromagnetic"}, "notes_on_the_results": {"notes": ["The gap of these bands, 1.57 eV, is well under HSE06's, 2.76, but HSE06 can overstate the gaps of such compounds, so either may be the nearer.", "The magnetic cell is twice as large as the crystal's primitive cell. That folds the bands, so the next band can be the same one, brought from another wavevector."], "on_the_method": {"known_error": "We have no test on magnets or on bands as narrow as its electrons' and holes', whose masses depend strongly on the functional and the U, and whose real carriers often hop as small polarons."}}, "run_times": {"this_property": ["r²SCAN+U single point with band energies, 5 runs (32 atoms, 120 k-points, spin-polarised): from 46 s (bands at 86 k-points) to 1.9 min (bands at 320 k-points) on 16 vCPUs (AMD EPYC), summing to 7.3 min.", "BoltzTraP2, band interpolation and Boltzmann transport (32 atoms, 12 bands, 611 irreducible k-points): 9 s on 4 vCPUs (Intel Xeon).", "Together these used 2.0 vCPU-hours."]}}